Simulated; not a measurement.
{"formula": "Ba8Rh3Pt", "space_group": "R-3m", "property": "electric field gradients and quadrupole couplings", "method": {"name": "r²SCAN+rVV10", "program": "dft", "known_error": "These runs use's own PAW data, which differ from the ground state's."}, "notes": ["The gradients are for atoms at rest. Vzz is the tensor's principal value of largest size. A coupling is the size of eQVzz/h, for the isotope's tabulated quadrupole moment Q (Stone, IAEA, INDC(NDS)-0833, 2021). A site's number counts its element's sites in the structure's order.", "Spin–orbit coupling is left out, which can move the gradients at and beside Pt. In our tests it moved some heavy elements' by next to nothing, and Bi's in Bi₂Se₃ by over half.", "We haven't compared a gradient at Pt with measurement, so the known error doesn't cover it."], "caution": "Some of these results are doubtful; see the notes after them.", "values": {"sites": {"Ba1": {"Vzz_1e21_V_per_m2": 4.35, "asymmetry": 0.0, "isotope": "137Ba", "quadrupole_coupling_size_MHz": 24.8, "highest_NQR_line_MHz": 12.4}, "Ba2": {"Vzz_1e21_V_per_m2": 3.89, "asymmetry": 0.25, "isotope": "137Ba", "quadrupole_coupling_size_MHz": 22.2, "highest_NQR_line_MHz": 11.2}, "Rh": {"Vzz_1e21_V_per_m2": -3.1, "asymmetry": 0.04}, "Pt": {"Vzz_1e21_V_per_m2": -9.89, "asymmetry": 0.0, "Vzz_axis": "along c"}}}, "structure": {"cell": {"a": 9.041, "c": 21.072}, "sites": [["Ba", "6c", 0, 0, 0.2427], ["Ba", "18h", 0.1635, 0.8365, 0.0913], ["Rh", "9d", 0.5, 0, 0.5], ["Pt", "3b", 0, 0, 0.5]], "relaxed_in": "r²SCAN+rVV10", "starting_structure": "a calculated one from the Alexandria database"}, "ground_state": {"method": "r²SCAN+rVV10", "program": "dft", "energy_above_hull_meV_per_atom": 24, "magnetic_order": "none", "kind_of_order_is_decided_in_this_method": false}, "notes_on_the_results": {"notes": ["By Löwdin's projections in the DFT code, Pt's d orbitals hold 9.21 electrons, and dxy + dx²−y² − (dxz + dyz)/2 − dz² is −0.02, with z along the axis of Vzz. These counts move charge from anions to cations, so they compare only between sites with like neighbours, and to about 0.03 electron. A positive imbalance makes Vzz more positive, but uneven p orbitals, which aren't counted, often outweigh it.", "The gradient at Pt is what is left of large parts that cancel.", "At Ba1, Ba2 and Rh, a coarser mesh of k-points may change the gradient by up to a quarter, or by 0.04 × 10²¹ V/m² where it is small."]}, "run_times": {"this_property": ["r²SCAN+rVV10 single point with electric field gradients (12 atoms, 432 k-points): 44 s on 4 vCPUs (Intel Xeon).", "r²SCAN+rVV10 single point with electric field gradients on a coarser k-mesh as a check (12 atoms, 6×6×6 k-mesh): 65 s on 4 vCPUs (Intel Xeon).", "r²SCAN+rVV10 single point (12 atoms, 6×6×6 k-mesh): 20 s on 16 vCPUs (AMD EPYC).", "Together these used 13 vCPU-minutes."]}}